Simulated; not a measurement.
{"formula": "Nb6Mo3Fe", "space_group": "P2_1/m", "property": "relaxed structure and formation energy", "method": {"name": "r²SCAN", "program": "dft", "known_error": "On magnetic metals in our tests, it missed measured formation enthalpies by 0.08 eV per atom and volumes by 2% on average. Its competing phases and elements may have used any of our builds. Put on one zero, their energies agreed within 0.13 meV per atom in nine of ten, but about one magnetic run in fifty ended in another state."}, "notes": ["A learned potential took the relaxation's first steps, and DFT finished it. No distortion of lower symmetry was looked for, except any that an order of spins or orbitals brings, so the crystal may be unstable against one.", "The hull is built from a list of measured and predicted phases of these elements, in the same method. Most of those were relaxed by a learned potential and then loosely by DFT, which in a few left the potential's cell as it was.", "In our tests the cohesive energies of 22 transition metals missed by 0.4 eV per atom on average, and a compound carries its elements' errors in proportion.", "The states at the Fermi level are averaged over about 0.1 eV.", "A label such as Nb1 counts that element's sites, in the structure's order.", "The formation energy is relative to bcc Nb, bcc Mo and ferromagnetic bcc Fe.", "Our list of phases has no other structure of this formula, so none was compared.", "r²SCAN puts the magnetic metals Cr, Fe and Co too low in energy beside many of their compounds, so one that has been made can seem unstable, most of all where that element is among its competing phases. In our tests, the formation energies of CoSb, Co₂P, Zr₂Co, HfCo₂, FeGe, FeSi and Cr₃Si lay about 0.1 to 0.2 eV per atom above measured ones, but those of Pt's alloys with Cr or Fe (CrPt₃, FePt, FePt₃ and Fe₃Pt) lay about as far below.", "r²SCAN can give a metal moments that are too large, or that the real one lacks, and can choose the wrong order."], "structure": {"cell": {"a": 7.866, "b": 4.546, "c": 9.65, "beta": 106.14}, "sites": [["Nb", "2e", 0.0442, 0.25, 0.3978], ["Nb", "2e", 0.2561, 0.25, 0.9976], ["Nb", "2e", 0.3497, 0.25, 0.2961], ["Nb", "2e", 0.4474, 0.25, 0.6027], ["Nb", "2e", 0.6479, 0.25, 0.1929], ["Nb", "2e", 0.8564, 0.25, 0.8054], ["Mo", "2e", 0.1547, 0.25, 0.703], ["Mo", "2e", 0.7482, 0.25, 0.5002], ["Mo", "2e", 0.947, 0.25, 0.0987], ["Fe", "2e", 0.5517, 0.25, 0.8995]], "relaxed_in": "r²SCAN", "before_relaxation": {"source": "a calculated one from the Alexandria database", "space_group": "P2_1/m", "cell": {"a": 7.903, "b": 4.56, "c": 9.672, "beta": 105.96}, "sites": [["Nb", "2e", 0.0448, 0.25, 0.3976], ["Nb", "2e", 0.2584, 0.25, 0.9974], ["Nb", "2e", 0.3504, 0.25, 0.2961], ["Nb", "2e", 0.4472, 0.25, 0.6043], ["Nb", "2e", 0.6468, 0.25, 0.191], ["Nb", "2e", 0.8543, 0.25, 0.8063], ["Mo", "2e", 0.1539, 0.25, 0.7031], ["Mo", "2e", 0.7474, 0.25, 0.5], ["Mo", "2e", 0.9483, 0.25, 0.0991], ["Fe", "2e", 0.5495, 0.25, 0.9025]]}}, "values": {"formation_energy_eV_per_atom": -0.045, "energy_above_hull_meV_per_atom": 49, "cohesive_energy_eV_per_atom": 6.06, "band_gap_eV": 0.0, "states_at_fermi_level_per_eV_per_atom": 0.7, "unenhanced_sommerfeld_coefficient_mJ_per_K2_per_mol_of_atoms": 1.66, "density_g_per_cm3": 9.03, "volume_Å3_per_atom": 16.58, "magnetic_order": "antiferromagnetic", "kind_of_order_is_decided_in_this_method": true, "net_moment_μB_per_formula_unit": 0.0, "dimensions_of_bonding": 3, "is_polar": false, "nearest_neighbours_Å": {"Nb–Fe": 2.72, "Nb–Mo": 2.72, "Nb–Nb": 2.77}, "neighbours": {"Nb1": "7 Mo at 2.77 to 2.83 Å and 7 Nb (1 at 2.84 and 6 at 3.19 to 3.24 Å)", "Nb2 and Nb5": "4 Mo at 2.73 to 2.86 Å, 3 Fe at 2.72 to 2.77 Å and 7 Nb (1 at 2.77 to 2.79 and 6 at 3.13 to 3.24 Å)", "Nb3": "8 Nb at 2.77 to 2.84 Å, 2 Fe at 3.19 Å and 4 Mo (1 at 3.20, 1 at 3.21 and 2 at 3.24 Å)", "Nb4": "4 Mo (1 at 2.73, 2 at 2.77 and 1 at 2.81 Å), 1 Fe at 2.75 Å and 9 Nb (3 at 2.79 to 2.84 and 6 at 3.23 to 3.27 Å)", "Nb6": "5 Mo at 2.72 to 2.83 Å, 1 Fe at 2.79 Å and 8 Nb (2 at 2.81 and 6 at 3.18 to 3.27 Å)", "Mo1": "8 Nb at 2.73 to 2.83 Å, 1 Fe at 3.17 Å and 5 Mo (2 at 3.21, 2 at 3.23 and 1 at 3.25 Å)", "Mo2": "11 Nb (8 at 2.77 to 2.85 and 3 at 3.20 to 3.24 Å) and 3 Mo (2 at 3.23 and 1 at 3.25 Å)", "Mo3": "9 Nb (8 at 2.72 to 2.86 and 1 at 3.21 Å), 1 Fe at 3.17 Å and 4 Mo (2 at 3.21 and 2 at 3.22 Å)", "Fe": "10 Nb (8 at 2.72 to 2.79 and 2 at 3.19 Å), 2 Mo at 3.17 Å and 2 Fe at 3.23 Å"}, "lowest_mixture_of_other_formulas": [{"formula": "Nb5Mo3", "space_group": "P4/mmm", "share_of_atoms": 0.686, "formation_energy_eV_per_atom": -0.11, "structure_is_from": "OQMD"}, {"formula": "Nb6Fe7", "space_group": "R-3m", "share_of_atoms": 0.186, "formation_energy_eV_per_atom": -0.033, "structure_is_from": "the Materials Project"}, {"formula": "Nb2Mo", "space_group": "I4/mmm", "share_of_atoms": 0.129, "formation_energy_eV_per_atom": -0.1, "structure_is_from": "Alexandria"}], "energy_above_that_mixture_meV_per_atom": 49}, "run_times": {"relaxation_and_ground_state": ["The learned potential PET-OMat, first guess at the structure, which DFT may not use (20 atoms): 7 s on 4 vCPUs (AMD EPYC).", "r²SCAN single point (20 atoms, 32 k-points, spin-polarised): 78 s on 4 vCPUs (Intel Xeon).", "r²SCAN single point, 19 runs: from 16 s (20 atoms, 140 k-points, light settings) to 4.3 min (40 atoms, 140 k-points, spin-polarised) on 16 vCPUs (Intel Xeon), summing to 25 min.", "r²SCAN relaxation, 5 runs (spin-polarised): from 79 s (40 atoms, 60 k-points, 5 steps) to 3.0 min (40 atoms, 140 k-points, 4 steps) on 16 vCPUs (Intel Xeon), summing to 10 min.", "r²SCAN single point, 3 runs (20 atoms, spin-polarised, light settings): from 69 s (120 k-points) to 1.7 min (140 k-points) on 16 vCPUs (Intel Xeon), summing to 4.0 min.", "r²SCAN single point with band energies (40 atoms, 140 k-points, bands at 117 k-points, spin-polarised): 4.5 min on 16 vCPUs (Intel Xeon).", "Together these used 12 vCPU-hours."]}}